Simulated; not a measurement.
{"formula": "Ti5As3N", "space_group": "P6_3/mcm", "property": "relaxed structure and formation energy", "method": {"name": "r²SCAN", "program": "dft", "known_error": "On compounds other than oxides and halides in our tests, it missed measured formation enthalpies by 0.06 eV per atom and volumes by 1.6% on average. Its competing phases and elements may have used any of our builds. Put on one zero, their energies agreed within 0.13 meV per atom in nine of ten, but about one magnetic run in fifty ended in another state."}, "notes": ["A learned potential took the relaxation's first steps, and DFT finished it. No distortion of lower symmetry was looked for, except any that an order of spins or orbitals brings, so the crystal may be unstable against one.", "The hull is built from a list of measured and predicted phases of these elements, in the same method. Most of those were relaxed by a learned potential and then loosely by DFT, which in a few left the potential's cell as it was.", "In our tests the cohesive energies of 22 transition metals missed by 0.4 eV per atom on average, and a compound carries its elements' errors in proportion.", "The states at the Fermi level are averaged over about 0.1 eV.", "A label such as Ti1 counts that element's sites, in the structure's order.", "The formation energy is relative to ω-Ti (lower in r²SCAN than its usual form), black As (not its usual form) and N₂ molecules.", "Our list of phases has no other structure of this formula, so none was compared."], "values": {"formation_energy_eV_per_atom": -1.206, "energy_above_hull_meV_per_atom": 41, "cohesive_energy_eV_per_atom": 5.3, "band_gap_eV": 0.0, "states_at_fermi_level_per_eV_per_atom": 0.73, "unenhanced_sommerfeld_coefficient_mJ_per_K2_per_mol_of_atoms": 1.72, "density_g_per_cm3": 6.27, "volume_Å3_per_atom": 14.06, "magnetic_order": "none", "dimensions_of_bonding": 3, "is_polar": false, "nearest_neighbours_Å": {"Ti–N": 2.14, "Ti–As": 2.59}, "neighbours": {"Ti1": "6 As at 2.62 Å and 8 Ti (2 at 2.67 and 6 at 3.24 Å)", "Ti2": "2 N at 2.14 Å (78° apart), 5 As (2 at 2.59, 1 at 2.74 and 2 at 2.98 Å) and 10 Ti (2 at 2.88, 4 at 3.15 and 4 at 3.24 Å) [TiN₂As₅ pentagonal bipyramid]", "As": "9 Ti at 2.59 to 2.98 Å and 2 As at 3.03 Å", "N": "6 Ti at 2.14 Å"}, "lowest_mixture_of_other_formulas": [{"formula": "Ti3AsN", "space_group": "Cmcm", "share_of_atoms": 0.556, "formation_energy_eV_per_atom": -1.397, "structure_is_from": "Alexandria"}, {"formula": "TiAs", "space_group": "P6_3/mmc", "share_of_atoms": 0.444, "formation_energy_eV_per_atom": -1.06, "structure_is_from": "the Materials Project"}], "energy_above_that_mixture_meV_per_atom": 41}, "structure": {"cell": {"a": 7.392, "c": 5.349}, "sites": [["Ti", "4d", "1/3", "2/3", 0], ["Ti", "6g", 0.2252, 0, 0.25], ["As", "6g", 0.596, 0, 0.25], ["N", "2b", 0, 0, 0]], "relaxed_in": "r²SCAN", "before_relaxation": {"source": "a calculated one from the Alexandria database", "space_group": "P6_3/mcm", "cell": {"a": 7.432, "c": 5.375}, "sites": [["Ti", "4d", "1/3", "2/3", 0], ["Ti", "6g", 0.2241, 0, 0.25], ["As", "6g", 0.5953, 0, 0.25], ["N", "2b", 0, 0, 0]]}}, "notes_on_the_results": {"notes": ["Through its 6 As, Ti1 shares faces with 8 Ti, edges with 3 Ti, and corners with 18 Ti (Ti–As–Ti 125 to 149°). Through its 5 As and 2 N, Ti2 shares faces with 10 Ti, edges with 2 Ti, and corners with 16 Ti.", "The relaxed crystal is itself among the listed phases, one from Alexandria.", "No lower state came from starting with parallel or opposed spins."]}, "run_times": {"relaxation_and_ground_state": ["The learned potential PET-MAD, first guess at the structure, which DFT may not use (18 atoms): 14 s on 4 vCPUs (AMD EPYC).", "r²SCAN single point, 9 runs (18 atoms): from 9 s (175 k-points, light settings) to 25 s (175 k-points, spin-polarised, light settings) on 4 vCPUs (AMD EPYC), summing to 2.4 min.", "r²SCAN single point, 4 runs (spin-polarised, light settings): from 17 s (18 atoms, 175 k-points) to 44 s (36 atoms, 126 k-points) on 16 vCPUs (AMD EPYC), summing to 1.8 min.", "r²SCAN relaxation (18 atoms, 175 k-points, 5 steps): 10 s on 16 vCPUs (AMD EPYC).", "r²SCAN single point with band energies (18 atoms, 216 k-points, bands at 96 k-points): 16 s on 16 vCPUs (AMD EPYC).", "Together these used 45 vCPU-minutes."]}}